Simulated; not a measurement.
{"formula": "Y6Ir5Cu", "space_group": "Immm", "property": "relaxed structure and formation energy", "method": {"name": "r²SCAN", "program": "our DFT code", "known_error": "On alloys and other crystals with few anions or none in our tests, it missed measured formation enthalpies by 0.05 eV per atom and volumes by 1.5% on average. Its competing phases and elements may have used any of our builds. Put on one zero, their energies agreed within 0.13 meV per atom in nine of ten, but about one magnetic run in fifty ended in another state."}, "notes": ["A learned potential took the relaxation's first steps, and DFT finished it. No distortion of lower symmetry was looked for, except any that an order of spins or orbitals brings, so the crystal may be unstable against one.", "The values with spin–orbit coupling rest on a further run, with no atom moved. All the others leave it out. In our tests on six compounds, our DFT code and VASP differed by 0.01 eV per atom on average in the coupling's effect on the formation energy.", "The hull is built from a list of measured and predicted phases of these elements, in the same method. Most of those were relaxed by a learned potential and then loosely by DFT, which in a few left the potential's cell as it was.", "In our tests the cohesive energies of 22 transition metals missed by 0.4 eV per atom on average, and a compound carries its elements' errors in proportion.", "The states at the Fermi level are averaged over about 0.1 eV.", "A label such as Y1 counts that element's sites, in the structure's order.", "The formation energy is relative to hcp Y (ferromagnetic in r²SCAN, unlike the real metal; the moments lower that metal by about 40 meV per Y atom), fcc Ir and fcc Cu.", "Our list of phases has no other structure of this formula, so none was compared."], "structure": {"cell": {"a": 4.874, "b": 6.732, "c": 14.651}, "sites": [["Y", "4g", 0, 0.248, 0], ["Y", "8l", 0, 0.2507, 0.3322], ["Ir", "2b", 0, 0.5, 0.5], ["Ir", "4i", 0, 0, 0.1664], ["Ir", "4j", 0.5, 0, 0.3346], ["Cu", "2c", 0.5, 0.5, 0]], "relaxed_in": "r²SCAN", "before_relaxation": {"source": "a calculated one from the Alexandria database", "space_group": "Immm", "cell": {"a": 4.9, "b": 6.797, "c": 14.731}, "sites": [["Y", "4g", 0, 0.2473, 0], ["Y", "8l", 0, 0.2511, 0.332], ["Ir", "2b", 0, 0.5, 0.5], ["Ir", "4i", 0, 0, 0.1665], ["Ir", "4j", 0.5, 0, 0.3347], ["Cu", "2c", 0.5, 0.5, 0]]}}, "values": {"formation_energy_eV_per_atom": -0.785, "energy_above_hull_meV_per_atom": 14, "cohesive_energy_eV_per_atom": 6.14, "band_gap_eV": 0.0, "states_at_fermi_level_per_eV_per_atom": 0.42, "unenhanced_sommerfeld_coefficient_mJ_per_K2_per_mol_of_atoms": 0.98, "density_g_per_cm3": 10.76, "volume_Å3_per_atom": 20.03, "magnetic_order": "none", "formation_energy_with_spin_orbit_eV_per_atom": -0.762, "band_gap_with_spin_orbit_eV": 0.0, "states_at_fermi_level_with_spin_orbit_per_eV_per_atom": 0.42, "dimensions_of_bonding": 3, "is_polar": false, "nearest_neighbours_Å": {"Y–Ir": 2.95, "Y–Cu": 2.97}, "neighbours": {"Y1": "6 Ir (4 at 2.95 and 2 at 2.96 Å), 2 Cu at 2.97 Å and 6 Y (1 at 3.34, 1 at 3.39 and 4 at 3.46 Å)", "Y2": "7 Ir (6 at 2.96 and 1 at 2.98 Å), 1 Cu at 2.98 Å and 6 Y at 3.36 to 3.46 Å", "Ir1": "8 Y (4 at 2.95 and 4 at 2.98 Å), 2 Cu at 3.37 Å and 4 Ir at 3.45 Å", "Ir2": "8 Y (2 at 2.95 and 6 at 2.96 Å) and 6 Ir (2 at 3.37, 2 at 3.45 and 2 at 3.47 Å)", "Ir3": "8 Y at 2.96 Å, 4 Ir (2 at 3.37 and 2 at 3.47 Å) and 2 Cu at 3.44 Å", "Cu": "8 Y (4 at 2.97 and 4 at 2.98 Å) and 6 Ir (2 at 3.37 and 4 at 3.44 Å)"}, "lowest_mixture_of_other_formulas": [{"formula": "Y4Ir3", "space_group": "R-3m", "share_of_atoms": 0.583, "formation_energy_eV_per_atom": -0.859, "structure_is_from": "Alexandria"}, {"formula": "Y2Ir2Cu", "space_group": "Immm", "share_of_atoms": 0.417, "formation_energy_eV_per_atom": -0.714, "structure_is_from": "Alexandria"}], "energy_above_that_mixture_meV_per_atom": 14}, "notes_on_the_results": {"notes": ["The relaxed crystal is itself among the listed phases, one from Alexandria.", "No lower state came from starting with parallel spins. The first, coarse run had moments, which died in the relaxation."]}, "run_times": {"relaxation_and_ground_state": ["The learned potential PET-MAD, first guess at the structure, which DFT may not use (12 atoms): 14 s on 4 vCPUs (AMD EPYC).", "Our DFT code, r²SCAN single point, 4 runs (12 atoms): from 13 s (144 k-points, light settings) to 26 s (144 k-points, spin-polarised, light settings) on 4 vCPUs (AMD EPYC), summing to 78 s.", "Our DFT code, r²SCAN single point (12 atoms, 432 k-points): 12 s on 16 vCPUs (AMD EPYC).", "Our DFT code, r²SCAN relaxation, 3 runs (12 atoms): from 19 s (432 k-points, 4 steps) to 30 s (160 k-points, spin-polarised, 8 steps) on 16 vCPUs (AMD EPYC), summing to 78 s.", "Our DFT code, r²SCAN single point with band energies (12 atoms, 200 k-points, bands at 175 k-points): 18 s on 16 vCPUs (AMD EPYC).", "Our DFT code, r²SCAN single point with density of states (12 atoms, 72 k-points, 576-point k-mesh for the density of states): 13 s on 16 vCPUs (AMD EPYC).", "Our DFT code, r²SCAN+SOC single point with density of states (12 atoms, 72 k-points, 576-point k-mesh for the density of states): 30 s on 16 vCPUs (AMD EPYC).", "Together these used 46 vCPU-minutes."]}}